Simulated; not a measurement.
{"formula": "La3AlO6", "space_group": "Cmc2_1", "property": "surface energy and band edges", "of": {"face": "(2 2 1)", "terminations": ["O, with O at 1.31 Å beneath it as cut", "O, with O at 0.23 Å, O at 0.42 Å and O at 0.70 Å beneath it as cut"]}, "method": {"name": "r²SCAN on a slab", "program": "dft"}, "notes": ["The cut isn't flat, but goes round some atoms.", "The cut breaks 16.8 La–O (2.33 to 2.75 Å) bonds per nm², for the two new faces together.", "The slab's two sides differ, so its energy and stress are their means, and any pair of numbers is in the order of the terminations.", "The slab is bare and stoichiometric. A learned potential (PET-OMat) chose its cut.", "The remaining notes are on the crystal's structure and ground state.", "The gap in r²SCAN is typically 20 to 30% too narrow, by our tests."], "caution": "Some of these results are doubtful; see the notes after them.", "values": {"mean_surface_energy_J_per_m2": null, "ionisation_energy_eV": null, "electron_affinity_eV": null}, "structure": {"cell": {"a": 9.367, "b": 11.782, "c": 5.637}, "sites": [["La", "4a", 0, 0.1062, 0], ["La", "8b", 0.1929, 0.3924, 0.0357], ["Al", "4a", 0, 0.307, 0.5763], ["O", "4a", 0, 0.2875, 0.2642], ["O", "4a", 0, 0.4487, 0.6876], ["O", "8b", 0.147, 0.2418, 0.726], ["O", "8b", 0.159, 0.0107, 0.2715]], "relaxed_in": "r²SCAN", "starting_structure": "a calculated one from the Materials Project", "slab": {"atoms": 120, "thickness_A": 18.4, "surface_cell": {"a": 7.53, "b": 13.56, "gamma": 82.8}}}, "ground_state": {"method": "r²SCAN", "program": "dft", "energy_above_hull_meV_per_atom": 23, "magnetic_order": "none"}, "notes_on_the_results": {"notes": ["As cut, the slab has an electric field inside, from a polar cut or from charge that passes between its sides, and it wasn't relaxed. Another termination of this face needn't have one. Such a field tilts a slab's levels, and makes its energy depend on its thickness. So its figures are unreliable, and none is given as a value."], "on_the_method": {"known_error": "None applies, since it gives no value."}}, "run_times": {"this_property": ["The learned potential PET-OMat, first guess at the structure, which DFT may not use (20 atoms): 7 s on 4 vCPUs (AMD EPYC).", "The learned potential PET-OMat, screening and relaxations of candidate slabs, 4 runs (at most 128 atoms): from 1.8 min (1 face) to 11 min (13 faces) on 16 vCPUs (AMD EPYC), summing to 20 min.", "r²SCAN relaxation in a fixed cell, 6 runs (cell with vacuum): from 25 s (40 atoms, 9 k-points, 5 steps) to 2.1 min (120 atoms, 4 k-points, 7 steps) on 16 vCPUs (AMD EPYC), summing to 7.7 min.", "r²SCAN single point, 13 runs: from 14 s (40 atoms, 12 k-points, cell with vacuum) to 15 min (120 atoms, 32 k-points, cell with vacuum) on 16 vCPUs, summing to 40 min.", "r²SCAN single point, 5 runs: from 15 s (20 atoms, 48 k-points) to 56 s (40 atoms, 30 k-points) on 4 vCPUs (AMD EPYC), summing to 2.6 min.", "r²SCAN single point with band energies, 3 runs (cell with vacuum): from 76 s (60 atoms, 12 k-points, bands at 22 k-points) to 3.6 min (120 atoms, 6 k-points, bands at 12 k-points) on 16 vCPUs (AMD EPYC), summing to 8.0 min.", "r²SCAN single point with band energies, 2 runs (20 atoms, bands at 1 k-point): 11 s (16 k-points) and 14 s (36 k-points) on 4 vCPUs (AMD EPYC).", "HSE06 single point (20 atoms, 16 k-points): 19 s on 16 vCPUs (Intel Xeon).", "HSE06 single point, 2 runs (cell with vacuum): 11 min (40 atoms, 6 k-points) and 44 min (60 atoms, 3 k-points) on 16 vCPUs (AMD EPYC).", "HSE06 single point (80 atoms, 4 k-points, cell with vacuum): 4.4 h on 32 vCPUs (AMD EPYC).", "Together these used 177 vCPU-hours.", "These runs were for 5 cuts of its faces together."]}}